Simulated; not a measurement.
{"material": "amorphous ZrO₂ on Si", "family": "amorphous insulators on silicon, germanium and other cubic channels", "design": {"channel": "Si", "host": "Zr", "guest": null, "share": 0.1, "nitrogen": 0}, "what": "one periodic stack of amorphous ZrO₂ and Si(001), with two interfaces", "formula": "Zr37O90Si88", "method": "A stack is periodic, with two abrupt interfaces on Si(001), and has no native oxide, interlayer, hydrogen or fixed charge. The insulator has just enough extra anions to take the electrons of the faces' cut bonds. The insulator was melted and quenched between the faces by the learned potential PET-MAD, with every mass set to 25 u, under restraints that keep the channel whole, its back bonds free of anions, the anions apart and the film unpolarised. Then r²SCAN relaxed it for up to about eight steps at one k-point, with the channel's inner planes held, and lined up the two sides by the potentials at their atoms. The insulator's edges are medians over 6 cells of the glass alone, which PET-MAD quenched and r²SCAN relaxed. They are from PBE0 with 1/ε∞ of exact exchange, in one snapshot of PET-MAD's zero-point and 300 K vibrations. The channel's edges are HSE06's at r²SCAN's lattice, with the valence edge raised as spin–orbit coupling raises r²SCAN's. The code is our DFT code, but for the channel's lattice and spin–orbit shift and the glass's ε∞, which are VASP's.", "check_against_measurements": {"summary": "This method failed its check, against internal photoemission from one group on 12 channels and photoemission from seven groups on silicon. Between channels, a change in the insulator's conduction edge over the channel's valence edge was 0.68 eV off (root mean square), where 0.5 was allowed and predicting no change gives 0.70. A change of insulator was 0.69 eV off for electrons, against 0.64, and 0.87 for holes, against 0.92. Without silica, both were about twice as far off as predicting no change. Against internal photoemission, the conduction edges of insulators other than silica lay 0.5 eV too low on silicon, on average, and 0.5 eV too high on germanium. Barriers for holes were 0.7 eV too high on average, and Al₂O₃'s and HfO₂'s on silicon 0.9 to 2.3 eV too high. Nine of the alloy channels weren't compared, SiGe among them. The channel's gap, which the barrier for electrons subtracts, is unchecked, as are the density, the permittivity and the bonds.", "properties": {}}, "caveats": ["The potential feels no long-range field, and it sets where the ions near the interface end up, and so the interface's dipole. Melting eight pairs again in r²SCAN moved their mean barriers by up to 0.7 eV, and the standard errors leave that out.", "A stack has a gap if r²SCAN gives it over 0.3 eV at its one k-point. The others are averaged in, and the mean is unsound if they are the majority.", "By our own rule, a cell is partly crystallised if its cations' strongest Bragg peak is over half a perfect crystal's. Glassy ones have 0.15 to 0.4 of it, and some lie between.", "The hybrid's gaps of these glasses can miss those of real films by about 2 eV either way. Silica's is 9.9 eV against a measured 8.9 (Afanas'ev and Stesmans, 2000)."], "why_null": "On silicon, melts by this potential put the conduction edges of Al₂O₃, AlN and ZrO₂ 0.9 to 1.7 eV below those from internal photoemission, so such melts' barriers are left null where the cations are mostly Al or mostly Zr.", "against_photoemission": "In this design's mean, the insulator's conduction edge over the channel's valence edge is 0.84 eV below the median of 3 series of measurements (whose values span 1.0 eV), and the barrier for holes is 0.49 eV above the median of 3 series of measurements (whose values span 0.6 eV).", "this_stack": {"electron_barrier_ev": null, "hole_barrier_ev": null, "r2scan_gap_at_one_k_point_ev": 1.16}, "mean_of_all_stacks": {"electron_barrier_ev": null, "hole_barrier_ev": null, "percent_with_a_gap": 100.0}, "partly_crystallised": false, "strongest_bragg_peak_of_the_cations": 0.485, "mean_atom_of_the_channel_faces": {"bonds_to_insulator_anions": 2.0, "bonds_to_insulator_cations": 0.0, "bonds_along_the_face": 0.0, "share_with_under_four_bonds": 0.0}, "largest_force_left_ev_angstrom": 0.08, "quench_ps": 13.8, "structure_from_learned_potential": {"lattice_angstrom": [[10.88, 0.0, 0.0], [0.0, 10.88, 0.0], [0.0, 0.0, 30.12]], "sites_fractional": [["Si", 0.0232, 0.0214, 0.4501], ["Si", 0.2174, 0.241, 0.4509], ["Si", 0.0234, 0.5285, 0.4462], ["Si", 0.2336, 0.7356, 0.448], ["Si", 0.5201, 0.0263, 0.4574], ["Si", 0.7397, 0.2232, 0.4474], ["Si", 0.5319, 0.5313, 0.4557], ["Si", 0.74, 0.74, 0.4584], ["Si", 0.1229, 0.3797, 0.4022], ["Si", 0.374, 0.1314, 0.4115], ["Si", 0.1287, 0.8798, 0.405], ["Si", 0.3835, 0.6265, 0.4081], ["Si", 0.6312, 0.3812, 0.4098], ["Si", 0.8789, 0.1189, 0.4031], ["Si", 0.625, 0.8775, 0.4118], ["Si", 0.8729, 0.6356, 0.4075], ["Si", 0.9987, 0.2508, 0.3595], ["Si", 0.2561, 0.0054, 0.3621], ["Si", 0.0005, 0.7545, 0.3612], ["Si", 0.257, 0.503, 0.3611], ["Si", 0.5011, 0.2549, 0.3642], ["Si", 0.7478, 0.995, 0.3616], ["Si", 0.5034, 0.7543, 0.3629], ["Si", 0.7529, 0.5032, 0.3624], ["Si", 0.125, 0.125, 0.3161], ["Si", 0.375, 0.375, 0.3161], ["Si", 0.125, 0.625, 0.3161], ["Si", 0.375, 0.875, 0.3161], ["Si", 0.625, 0.125, 0.3161], ["Si", 0.875, 0.375, 0.3161], ["Si", 0.625, 0.625, 0.3161], ["Si", 0.875, 0.875, 0.3161], ["Si", 0.0, 0.0, 0.2709], ["Si", 0.25, 0.25, 0.2709], ["Si", 0.0, 0.5, 0.2709], ["Si", 0.25, 0.75, 0.2709], ["Si", 0.5, 0.0, 0.2709], ["Si", 0.75, 0.25, 0.2709], ["Si", 0.5, 0.5, 0.2709], ["Si", 0.75, 0.75, 0.2709], ["Si", 0.125, 0.375, 0.2258], ["Si", 0.375, 0.125, 0.2258], ["Si", 0.125, 0.875, 0.2258], ["Si", 0.375, 0.625, 0.2258], ["Si", 0.625, 0.375, 0.2258], ["Si", 0.875, 0.125, 0.2258], ["Si", 0.625, 0.875, 0.2258], ["Si", 0.875, 0.625, 0.2258], ["Si", 0.0, 0.25, 0.1806], ["Si", 0.25, 0.0, 0.1806], ["Si", 0.0, 0.75, 0.1806], ["Si", 0.25, 0.5, 0.1806], ["Si", 0.5, 0.25, 0.1806], ["Si", 0.75, 0.0, 0.1806], ["Si", 0.5, 0.75, 0.1806], ["Si", 0.75, 0.5, 0.1806], ["Si", 0.125, 0.125, 0.1355], ["Si", 0.375, 0.375, 0.1355], ["Si", 0.125, 0.625, 0.1355], ["Si", 0.375, 0.875, 0.1355], ["Si", 0.625, 0.125, 0.1355], ["Si", 0.875, 0.375, 0.1355], ["Si", 0.625, 0.625, 0.1355], ["Si", 0.875, 0.875, 0.1355], ["Si", 0.9991, 0.0028, 0.0894], ["Si", 0.2448, 0.2532, 0.0909], ["Si", 0.9964, 0.505, 0.0881], ["Si", 0.2462, 0.7531, 0.0892], ["Si", 0.5036, 0.9993, 0.0908], ["Si", 0.7491, 0.2502, 0.0896], ["Si", 0.5047, 0.5012, 0.0892], ["Si", 0.7441, 0.7521, 0.0868], ["Si", 0.1246, 0.3789, 0.0438], ["Si", 0.3772, 0.1279, 0.0501], ["Si", 0.1193, 0.8779, 0.0424], ["Si", 0.3819, 0.6339, 0.0459], ["Si", 0.6268, 0.3723, 0.0424], ["Si", 0.878, 0.1317, 0.0438], ["Si", 0.6222, 0.8853, 0.0396], ["Si", 0.8664, 0.625, 0.0399], ["Si", 0.986, 0.2711, 0.9965], ["Si", 0.2683, 0.9972, 0.0041], ["Si", 0.9666, 0.7779, 0.9969], ["Si", 0.2786, 0.4861, 0.0046], ["Si", 0.4736, 0.2664, 0.0014], ["Si", 0.7685, 0.9998, 0.9957], ["Si", 0.4712, 0.7808, 0.9955], ["Si", 0.768, 0.4699, 0.9934], ["Zr", 0.2838, 0.5196, 0.6192], ["O", 0.6529, 0.9228, 0.791], ["O", 0.2761, 0.788, 0.4963], ["Zr", 0.7887, 0.3226, 0.6852], ["O", 0.0495, 0.2113, 0.7689], ["O", 0.5054, 0.825, 0.8538], ["O", 0.7785, 0.272, 0.7515], ["O", 0.6255, 0.1319, 0.4598], ["O", 0.3969, 0.8793, 0.7756], ["Zr", 0.0415, 0.7745, 0.6443], ["O", 0.6851, 0.9485, 0.7015], ["O", 0.6612, 0.1734, 0.6804], ["Zr", 0.7038, 0.4518, 0.8797], ["Zr", 0.744, 0.0363, 0.6422], ["Zr", 0.4476, 0.2179, 0.8907], ["Zr", 0.5593, 0.844, 0.7346], ["O", 0.8162, 0.6283, 0.872], ["O", 0.8883, 0.0695, 0.7034], ["O", 0.166, 0.8958, 0.9003], ["Zr", 0.6924, 0.7588, 0.8387], ["Zr", 0.7779, 0.0798, 0.883], ["O", 0.8132, 0.271, 0.8714], ["Zr", 0.5274, 0.2767, 0.6377], ["O", 0.1686, 0.3734, 0.603], ["O", 0.1287, 0.1604, 0.8501], ["O", 0.1111, 0.1007, 0.5911], ["O", 0.2331, 0.3142, 0.4981], ["O", 0.3166, 0.6927, 0.8742], ["O", 0.9893, 0.4709, 0.4942], ["O", 0.7909, 0.8827, 0.8724], ["O", 0.6602, 0.401, 0.648], ["O", 0.4134, 0.6551, 0.5818], ["O", 0.5977, 0.9097, 0.6156], ["Zr", 0.2591, 0.8405, 0.7285], ["O", 0.3824, 0.0218, 0.8817], ["O", 0.1296, 0.6304, 0.4584], ["O", 0.9762, 0.3525, 0.6812], ["O", 0.0019, 0.738, 0.9469], ["O", 0.485, 0.4904, 0.5045], ["Zr", 0.2346, 0.0401, 0.6298], ["O", 0.1214, 0.1298, 0.4622], ["O", 0.2437, 0.077, 0.9603], ["O", 0.0358, 0.2158, 0.9504], ["O", 0.3569, 0.884, 0.9824], ["O", 0.9579, 0.0152, 0.8992], ["O", 0.8606, 0.809, 0.6162], ["O", 0.8877, 0.7756, 0.6988], ["Zr", 0.9009, 0.8838, 0.5487], ["O", 0.4923, 0.9974, 0.51], ["Zr", 0.7806, 0.6641, 0.6557], ["Zr", 0.9581, 0.5687, 0.8331], ["Zr", 0.2095, 0.3034, 0.8216], ["O", 0.8094, 0.2395, 0.4942], ["O", 0.0915, 0.9128, 0.7579], ["O", 0.0778, 0.5686, 0.8831], ["O", 0.3184, 0.4945, 0.8287], ["O", 0.7981, 0.518, 0.7086], ["Zr", 0.7947, 0.2381, 0.5587], ["O", 0.9688, 0.3081, 0.5627], ["O", 0.5399, 0.1, 0.7587], ["O", 0.1471, 0.1684, 0.6717], ["O", 0.5534, 0.3553, 0.8754], ["Zr", 0.4864, 0.002, 0.8219], ["O", 0.3967, 0.1311, 0.6165], ["O", 0.3764, 0.3777, 0.9913], ["Zr", 0.2455, 0.7524, 0.5599], ["O", 0.6264, 0.1509, 0.5936], ["O", 0.3416, 0.9028, 0.5909], ["Zr", 0.6936, 0.5442, 0.7653], ["O", 0.4927, 0.7506, 0.9435], ["Zr", 0.36, 0.8514, 0.9071], ["Zr", 0.4207, 0.6474, 0.8181], ["O", 0.8317, 0.0943, 0.8085], ["O", 0.3723, 0.1767, 0.8141], ["O", 0.5, 0.2061, 0.9532], ["O", 0.2067, 0.6915, 0.627], ["O", 0.2416, 0.549, 0.9581], ["O", 0.0104, 0.7569, 0.8281], ["O", 0.2035, 0.5647, 0.5536], ["Zr", 0.8964, 0.2731, 0.8082], ["O", 0.6478, 0.6438, 0.6058], ["O", 0.7358, 0.0602, 0.9478], ["O", 0.0071, 0.5742, 0.7649], ["O", 0.8817, 0.3746, 0.9851], ["O", 0.2761, 0.3424, 0.758], ["O", 0.1459, 0.9175, 0.6698], ["Zr", 0.3799, 0.1877, 0.7443], ["O", 0.6374, 0.6337, 0.4704], ["O", 0.0722, 0.824, 0.5743], ["O", 0.8489, 0.2102, 0.6297], ["O", 0.8206, 0.0319, 0.5742], ["Zr", 0.0388, 0.5191, 0.7017], ["O", 0.7993, 0.4499, 0.8123], ["Zr", 0.04, 0.2513, 0.6242], ["O", 0.7105, 0.4911, 0.9444], ["Zr", 0.4948, 0.737, 0.6363], ["O", 0.2842, 0.3247, 0.8879], ["O", 0.5316, 0.466, 0.7554], ["O", 0.1151, 0.7119, 0.7099], ["Zr", 0.3689, 0.4895, 0.7247], ["O", 0.6244, 0.7135, 0.6887], ["O", 0.794, 0.7873, 0.5061], ["Zr", 0.2437, 0.5225, 0.8932], ["Zr", 0.1167, 0.4076, 0.5358], ["O", 0.9758, 0.9658, 0.4967], ["O", 0.0401, 0.3915, 0.8262], ["O", 0.8661, 0.8874, 0.9873], ["Zr", 0.0675, 0.0819, 0.7256], ["O", 0.5997, 0.1045, 0.8613], ["O", 0.2088, 0.4797, 0.683], ["O", 0.8054, 0.6978, 0.786], ["O", 0.4124, 0.8443, 0.6872], ["Zr", 0.561, 0.5098, 0.5645], ["Zr", 0.9751, 0.7635, 0.7576], ["Zr", 0.7298, 0.0808, 0.7504], ["O", 0.2744, 0.0476, 0.7274], ["Zr", 0.9865, 0.83, 0.8903], ["O", 0.6913, 0.3876, 0.5584], ["Zr", 0.1225, 0.0932, 0.9098], ["Zr", 0.4949, 0.0142, 0.5761], ["O", 0.4264, 0.3027, 0.6923], ["O", 0.9646, 0.5953, 0.6462], ["O", 0.4198, 0.5782, 0.6659], ["O", 0.5763, 0.6987, 0.7763], ["O", 0.4386, 0.4057, 0.5979], ["O", 0.3287, 0.6547, 0.7553], ["O", 0.5937, 0.5838, 0.8446]]}, "structure_after_r2scan": {"lattice_angstrom": [[10.88, 0.0, 0.0], [0.0, 10.88, 0.0], [0.0, 0.0, 30.12]], "sites_fractional": [["Si", 0.0212, 0.0161, 0.4505], ["Si", 0.2136, 0.2359, 0.4513], ["Si", 0.0208, 0.5249, 0.4467], ["Si", 0.2315, 0.7307, 0.4484], ["Si", 0.5181, 0.0237, 0.4569], ["Si", 0.7346, 0.222, 0.4483], ["Si", 0.5297, 0.5233, 0.4528], ["Si", 0.7346, 0.7329, 0.4565], ["Si", 0.1207, 0.3762, 0.4031], ["Si", 0.3721, 0.1294, 0.4121], ["Si", 0.1283, 0.8768, 0.4055], ["Si", 0.3803, 0.623, 0.408], ["Si", 0.6302, 0.3766, 0.4082], ["Si", 0.876, 0.1174, 0.4049], ["Si", 0.6225, 0.8755, 0.4119], ["Si", 0.8715, 0.6315, 0.4074], ["Si", 0.9964, 0.2483, 0.36], ["Si", 0.2544, 0.0038, 0.3622], ["Si", 0.9995, 0.7526, 0.3613], ["Si", 0.2538, 0.4999, 0.3611], ["Si", 0.4987, 0.2514, 0.3635], ["Si", 0.7468, 0.9943, 0.3618], ["Si", 0.5013, 0.752, 0.3627], ["Si", 0.752, 0.5011, 0.3616], ["Si", 0.125, 0.125, 0.3161], ["Si", 0.375, 0.375, 0.3161], ["Si", 0.125, 0.625, 0.3161], ["Si", 0.375, 0.875, 0.3161], ["Si", 0.625, 0.125, 0.3161], ["Si", 0.875, 0.375, 0.3161], ["Si", 0.625, 0.625, 0.3161], ["Si", 0.875, 0.875, 0.3161], ["Si", 0.0, 0.0, 0.2709], ["Si", 0.25, 0.25, 0.2709], ["Si", 0.0, 0.5, 0.2709], ["Si", 0.25, 0.75, 0.2709], ["Si", 0.5, 0.0, 0.2709], ["Si", 0.75, 0.25, 0.2709], ["Si", 0.5, 0.5, 0.2709], ["Si", 0.75, 0.75, 0.2709], ["Si", 0.125, 0.375, 0.2258], ["Si", 0.375, 0.125, 0.2258], ["Si", 0.125, 0.875, 0.2258], ["Si", 0.375, 0.625, 0.2258], ["Si", 0.625, 0.375, 0.2258], ["Si", 0.875, 0.125, 0.2258], ["Si", 0.625, 0.875, 0.2258], ["Si", 0.875, 0.625, 0.2258], ["Si", 0.0, 0.25, 0.1806], ["Si", 0.25, 0.0, 0.1806], ["Si", 0.0, 0.75, 0.1806], ["Si", 0.25, 0.5, 0.1806], ["Si", 0.5, 0.25, 0.1806], ["Si", 0.75, 0.0, 0.1806], ["Si", 0.5, 0.75, 0.1806], ["Si", 0.75, 0.5, 0.1806], ["Si", 0.125, 0.125, 0.1355], ["Si", 0.375, 0.375, 0.1355], ["Si", 0.125, 0.625, 0.1355], ["Si", 0.375, 0.875, 0.1355], ["Si", 0.625, 0.125, 0.1355], ["Si", 0.875, 0.375, 0.1355], ["Si", 0.625, 0.625, 0.1355], ["Si", 0.875, 0.875, 0.1355], ["Si", 0.9997, 0.0021, 0.0901], ["Si", 0.2456, 0.251, 0.0916], ["Si", 0.9979, 0.5023, 0.0884], ["Si", 0.248, 0.7496, 0.0888], ["Si", 0.5033, 0.9972, 0.0916], ["Si", 0.7499, 0.2493, 0.0904], ["Si", 0.5016, 0.5013, 0.0887], ["Si", 0.7447, 0.7497, 0.0874], ["Si", 0.1247, 0.3737, 0.0441], ["Si", 0.3731, 0.1209, 0.0511], ["Si", 0.1203, 0.8761, 0.0438], ["Si", 0.3737, 0.6249, 0.0422], ["Si", 0.6256, 0.3701, 0.044], ["Si", 0.8753, 0.1276, 0.0445], ["Si", 0.6179, 0.879, 0.0407], ["Si", 0.8663, 0.6206, 0.0407], ["Si", 0.9842, 0.2669, 0.9988], ["Si", 0.2686, 0.9892, 0.0034], ["Si", 0.9677, 0.7762, 0.0008], ["Si", 0.2741, 0.4704, 0.9999], ["Si", 0.4746, 0.2583, 0.0054], ["Si", 0.7651, 0.9916, 0.9989], ["Si", 0.4686, 0.7743, 0.9962], ["Si", 0.7674, 0.4646, 0.9955], ["Zr", 0.2771, 0.506, 0.6193], ["O", 0.655, 0.9075, 0.79], ["O", 0.2752, 0.7805, 0.4972], ["Zr", 0.7922, 0.3021, 0.6887], ["O", 0.0633, 0.2156, 0.7698], ["O", 0.5058, 0.7999, 0.8511], ["O", 0.7819, 0.2581, 0.7546], ["O", 0.6241, 0.1285, 0.4634], ["O", 0.4036, 0.8735, 0.7709], ["Zr", 0.0381, 0.7603, 0.6437], ["O", 0.6839, 0.936, 0.7025], ["O", 0.6613, 0.1567, 0.6801], ["Zr", 0.7066, 0.4261, 0.8832], ["Zr", 0.7348, 0.0159, 0.6409], ["Zr", 0.4578, 0.1854, 0.8983], ["Zr", 0.5642, 0.8212, 0.7344], ["O", 0.8118, 0.614, 0.8742], ["O", 0.8952, 0.0579, 0.7113], ["O", 0.1799, 0.8832, 0.8967], ["Zr", 0.6944, 0.741, 0.8399], ["Zr", 0.7804, 0.0554, 0.8861], ["O", 0.8143, 0.254, 0.8762], ["Zr", 0.5406, 0.27, 0.6332], ["O", 0.1619, 0.3616, 0.603], ["O", 0.0706, 0.1782, 0.85], ["O", 0.1177, 0.0867, 0.596], ["O", 0.2287, 0.3086, 0.499], ["O", 0.3214, 0.6607, 0.8707], ["O", 0.9844, 0.4687, 0.4952], ["O", 0.7865, 0.869, 0.8733], ["O", 0.6649, 0.3922, 0.6553], ["O", 0.4122, 0.6405, 0.5802], ["O", 0.5931, 0.8914, 0.6146], ["Zr", 0.2638, 0.825, 0.7265], ["O", 0.3959, 0.9977, 0.8817], ["O", 0.1251, 0.6284, 0.4597], ["O", 0.9748, 0.3407, 0.6803], ["O", 0.0104, 0.7408, 0.9512], ["O", 0.487, 0.4719, 0.5015], ["Zr", 0.2421, 0.0324, 0.6373], ["O", 0.117, 0.1257, 0.4642], ["O", 0.2413, 0.0697, 0.9598], ["O", 0.0375, 0.2153, 0.9519], ["O", 0.3564, 0.8766, 0.9813], ["O", 0.9661, 0.0038, 0.9021], ["O", 0.8552, 0.7946, 0.6171], ["O", 0.8868, 0.7546, 0.6991], ["Zr", 0.898, 0.8682, 0.5472], ["O", 0.4857, 0.9892, 0.5093], ["Zr", 0.7799, 0.6401, 0.6549], ["Zr", 0.9537, 0.5701, 0.8335], ["Zr", 0.2168, 0.2763, 0.8204], ["O", 0.7993, 0.2495, 0.4959], ["O", 0.1057, 0.9039, 0.7575], ["O", 0.0727, 0.6246, 0.8819], ["O", 0.3226, 0.449, 0.8337], ["O", 0.8044, 0.5013, 0.7127], ["Zr", 0.79, 0.2162, 0.5594], ["O", 0.9599, 0.2955, 0.564], ["O", 0.5488, 0.1026, 0.7633], ["O", 0.1414, 0.1622, 0.6751], ["O", 0.5531, 0.3325, 0.8814], ["Zr", 0.487, 0.9853, 0.8207], ["O", 0.4003, 0.1204, 0.6168], ["O", 0.3784, 0.3656, 0.9893], ["Zr", 0.2413, 0.7408, 0.56], ["O", 0.6263, 0.1255, 0.5949], ["O", 0.3384, 0.8889, 0.5931], ["Zr", 0.6999, 0.5174, 0.7697], ["O", 0.4933, 0.7383, 0.9443], ["Zr", 0.3664, 0.8241, 0.9037], ["Zr", 0.4306, 0.6001, 0.8176], ["O", 0.8373, 0.0816, 0.8113], ["O", 0.345, 0.1309, 0.806], ["O", 0.5088, 0.1839, 0.96], ["O", 0.2057, 0.6794, 0.6274], ["O", 0.227, 0.5096, 0.9505], ["O", 0.9946, 0.7642, 0.8245], ["O", 0.1997, 0.5528, 0.5543], ["Zr", 0.9128, 0.2507, 0.817], ["O", 0.6475, 0.621, 0.6041], ["O", 0.7329, 0.0465, 0.9497], ["O", 0.0144, 0.5643, 0.7665], ["O", 0.8822, 0.3711, 0.9857], ["O", 0.2899, 0.3235, 0.7572], ["O", 0.1392, 0.9022, 0.6694], ["Zr", 0.3898, 0.1704, 0.7396], ["O", 0.6318, 0.6271, 0.4696], ["O", 0.0657, 0.804, 0.5735], ["O", 0.8487, 0.1869, 0.6313], ["O", 0.819, 0.0178, 0.5727], ["Zr", 0.0367, 0.5051, 0.7031], ["O", 0.8162, 0.4282, 0.8166], ["Zr", 0.037, 0.2353, 0.6242], ["O", 0.7076, 0.4804, 0.9461], ["Zr", 0.4965, 0.7203, 0.6345], ["O", 0.2776, 0.2428, 0.8861], ["O", 0.5256, 0.4556, 0.762], ["O", 0.1173, 0.6979, 0.7103], ["Zr", 0.3744, 0.4693, 0.722], ["O", 0.6275, 0.6977, 0.6863], ["O", 0.7896, 0.7763, 0.5049], ["Zr", 0.2091, 0.5107, 0.8857], ["Zr", 0.1086, 0.3975, 0.5359], ["O", 0.9732, 0.9564, 0.4969], ["O", 0.0757, 0.4142, 0.8411], ["O", 0.863, 0.8805, 0.9911], ["Zr", 0.0709, 0.075, 0.7283], ["O", 0.6022, 0.0872, 0.8619], ["O", 0.2071, 0.4654, 0.684], ["O", 0.809, 0.6704, 0.7881], ["O", 0.416, 0.8194, 0.686], ["Zr", 0.5511, 0.4961, 0.562], ["Zr", 0.9801, 0.7541, 0.7566], ["Zr", 0.733, 0.0675, 0.7533], ["O", 0.2917, 0.0306, 0.7137], ["Zr", 0.008, 0.8181, 0.8915], ["O", 0.661, 0.3494, 0.5697], ["Zr", 0.1233, 0.1047, 0.9101], ["Zr", 0.4868, 0.9986, 0.5753], ["O", 0.4365, 0.2941, 0.6897], ["O", 0.9655, 0.5798, 0.6463], ["O", 0.4188, 0.5633, 0.6648], ["O", 0.584, 0.6783, 0.7764], ["O", 0.432, 0.3965, 0.5983], ["O", 0.3348, 0.6307, 0.7578], ["O", 0.6047, 0.5536, 0.8426]]}, "definitions": "The barrier for holes is the channel's valence edge less the insulator's, and that for electrons is the insulator's conduction edge less the channel's. By our own rule, the glass's valence edge passes over one filled level for every 20 anions, which in oxides usually puts it 0.2 to 0.7 eV under the highest, and with nitrogen can put it further. Its conduction edge passes over up to as many empty levels that are spread over fewer than ten atoms.", "run_times": ["r²SCAN and HSE06 on the channel's crystal in our DFT code (8 atoms): 26 s on 16 vCPUs (Intel Xeon).", "melt, quench and vibrations of the glass with PET-MAD, 6 runs (99 atoms): 888 to 1,535 s each on 4 vCPUs (AMD EPYC, Intel Xeon).", "r²SCAN relaxation of the glass in our DFT code, 6 runs (99 atoms): 70 to 394 s each on 16 vCPUs (AMD EPYC, Intel Xeon).", "levels of the glass in our DFT code, once with HSE06 and twice with dielectric-dependent PBE0, 6 runs (99 atoms): 195 to 486 s each on 16 vCPUs (AMD EPYC, Intel Xeon).", "melt and quench of the insulator on the channel with PET-MAD, 10 runs (215 atoms): 505 to 852 s each on 16 vCPUs (AMD EPYC, Intel Xeon).", "r²SCAN relaxation of the stack in our DFT code, 10 runs (215 atoms): 92 to 251 s each on 16 vCPUs (AMD EPYC, Intel Xeon)."]}